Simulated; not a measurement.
{"formula": "Ce6Mg23P", "space_group": "Fm-3m", "property": "electric field gradients and quadrupole couplings", "method": {"name": "r²SCAN", "program": "dft", "known_error": "In our tests on 74 crystals, none a known magnet or with a U, 83 quadrupole couplings lay typically 10% from the measured ones, but small ones can be far off, and in four salts with nearly degenerate d orbitals Fe's Mössbauer splittings were mostly 1.6 to 3 times too large."}, "notes": ["The gradients are for atoms at rest. Vzz is the tensor's principal value of largest size. A coupling is the size of eQVzz/h, for the isotope's tabulated quadrupole moment Q (Stone, IAEA, INDC(NDS)-0833, 2021). A site's number counts its element's sites in the structure's order.", "Spin–orbit coupling is left out, which can move the gradients at and beside Ce. In our tests it moved some heavy elements' by next to nothing, and Bi's in Bi₂Se₃ by over half.", "The gradients are those of the magnetic state, whose order, uneven filling of the orbitals or slight distortion can give a site a gradient or an asymmetry that the structure's symmetry forbids. Where it makes a site's atoms differ, the largest is given. An NQR line leaves out the hyperfine field of that order, which would split it.", "The remaining notes are on the crystal's structure and ground state.", "r²SCAN leaves the 4f electron of trivalent Ce at the Fermi level, which can make an insulator a metal. A partly filled 4f shell has several states in r²SCAN, and a calculation can end in one that is up to 0.1 eV per atom above the lowest.", "r²SCAN can give a metal moments that are too large, or that the real one lacks, and can choose the wrong order."], "caution": "Some of these results are doubtful; see the notes after them.", "structure": {"cell": {"a": 14.541}, "sites": [["Ce", "24e", 0.3, 0, 0], ["Mg", "4a", 0, 0, 0], ["Mg", "24d", 0, 0.25, 0.25], ["Mg", "32f", 0.1216, 0.1216, 0.1216], ["Mg", "32f", 0.328, 0.328, 0.328], ["P", "4b", 0.5, 0.5, 0.5]], "relaxed_in": "r²SCAN", "starting_structure": "a measured one from the Crystallography Open Database"}, "values": {"sites": {"Ce": {"Vzz_1e21_V_per_m2": null}, "Mg1": {"Vzz_1e21_V_per_m2": 0.0}, "Mg2": {"Vzz_1e21_V_per_m2": -0.53, "asymmetry": 0.09, "Vzz_axis": "along ⟨110⟩", "isotope": "25Mg", "quadrupole_coupling_size_MHz": 2.53, "highest_NQR_line_MHz": 0.758}, "Mg3": {"Vzz_1e21_V_per_m2": -0.23, "asymmetry": 0.0, "Vzz_axis": "along ⟨111⟩ (towards a neighbouring Mg)", "isotope": "25Mg", "quadrupole_coupling_size_MHz": 1.08, "highest_NQR_line_MHz": 0.325}, "Mg4": {"Vzz_1e21_V_per_m2": -0.05, "asymmetry": 0.0, "Vzz_axis": "along ⟨111⟩", "isotope": "25Mg", "quadrupole_coupling_size_MHz": 0.228, "highest_NQR_line_MHz": 0.068}, "P": {"Vzz_1e21_V_per_m2": 0.0}}}, "ground_state": {"method": "r²SCAN", "program": "dft", "energy_above_hull_meV_per_atom": 0, "magnetic_order": "ferromagnetic", "kind_of_order_is_decided_in_this_method": false}, "notes_on_the_results": {"notes": ["In 10²¹ V/m², Vzz comes out as −0.45 (asymmetry 0.00) at Ce. That isn't given as a value, since the f shell may be partly filled, and this calculation can't be relied on for which of its orbitals are filled.", "At Mg2, a coarser mesh of k-points changes the gradient by 8%.", "At Mg4, a coarser mesh of k-points changes the gradient by 11%.", "The remaining notes are on the crystal's structure and ground state.", "The magnetic order is undecided, since the lowest states are too close to rank with confidence."]}, "run_times": {"this_property": ["r²SCAN single point with electric field gradients, 2 runs (30 atoms, spin-polarised): 79 s (4×4×4 k-mesh) and 84 s (5×5×5 k-mesh) on 16 vCPUs (AMD EPYC)."]}}